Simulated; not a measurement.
{"material": "amorphous Si₀.₉Al₀.₁N₁.₃ on 4H-SiC", "family": "amorphous insulators on GaN and silicon carbide", "design": {"channel": "4H-SiC", "host": "Si", "guest": "Al", "share": 0.1, "nitrogen": 1}, "what": "one periodic stack of amorphous Si₀.₉Al₀.₁N₁.₃ and 4H-SiC(0001), with two interfaces", "formula": "Al6C120H24N82Si171", "method": "Quenched from the melt with the learned potential PET-MAD, and partly relaxed in r²SCAN with the channel's inner planes held. The barriers use this stack's line-up, HSE06 edges for the channel, and dielectric-dependent PBE0 edges for the vibrating glass. The channel is two mirrored halves, whose backs are capped with hydrogen and face each other across a gap.", "check_against_measurements": {"summary": "Barriers for holes were compared with 18 photoemission values from three groups, mostly of simple oxides on GaN. A change of insulator within one group's values was 0.63 eV off, against 1.03 eV for predicting no change, but among the metal oxides alone it was hardly better than predicting no change. Barriers for electrons failed the same check (1.6 eV off, no better than no change), and oxynitrides, the interface's own dipole and the other properties are unchecked.", "properties": {"barrier for holes": {"bar": "missed, with an error in a change of 0.63 eV, where 0.5 was allowed and predicting no change gives 1.03", "least_change_taken_as_resolved": "0.65 eV"}}, "failed": {"barrier for electrons": "an error in a change of 1.63 eV, against a bar of 0.50 and 1.60 for predicting no change"}}, "known_limit": "Against 12 measured cases on GaN and SiC, ten of this method's conduction edges were within about 0.8 eV, as often high as low. MgO's was about 3 eV too low, and that of an oxide of Al and Ti 1.5 eV too high. So a change in the barrier for electrons between insulators was no better than predicting none.", "caveats": ["By our own rule, a cell is partly crystallised if its cations' strongest Bragg peak is over half a perfect crystal's. Glassy ones have 0.15 to 0.4 of it, and some lie between.", "The hybrid's gaps of these glasses can miss those of real films by about 2 eV either way. Silica's is 9.9 eV against a measured 8.9 (Afanas'ev and Stesmans, 2000), and MgO's barriers on GaN are 2.3 eV for holes and 0.1 for electrons, against a measured 1.2 and 2.8 (Supardan and colleagues, 2019)."], "quench_ps": 13.8, "partly_crystallised": false, "strongest_bragg_peak_of_the_cations": 0.291, "barriers_ev": {"electrons": 0.829, "holes": 0.778}, "r2scan_gap_at_one_k_point_ev": 2.139, "largest_force_left_ev_angstrom": 0.061, "structure_from_learned_potential": {"lattice_angstrom": [[9.228, 5.328, 0.0], [-9.228, 5.328, 0.0], [0.0, 0.0, 44.986]], "sites_fractional": [["Si", 0.0074, 0.5165, 0.6131], ["Si", 0.1696, 0.8421, 0.6059], ["Si", 0.0004, 0.0011, 0.608], ["Si", 0.1627, 0.3329, 0.6094], ["Si", 0.3384, 0.6706, 0.6089], ["Si", 0.3324, 0.1712, 0.6098], ["Si", 0.4963, 0.5049, 0.6079], ["Si", 0.6705, 0.838, 0.6083], ["Si", 0.5044, 0.0048, 0.61], ["Si", 0.6658, 0.3373, 0.6121], ["Si", 0.8309, 0.6691, 0.6106], ["Si", 0.8371, 0.1728, 0.6111], ["C", 0.1711, 0.6727, 0.5952], ["C", 0.34, 0.0084, 0.5946], ["C", 0.1655, 0.1678, 0.5942], ["C", 0.33, 0.501, 0.5947], ["C", 0.5041, 0.8379, 0.595], ["C", 0.5005, 0.3375, 0.5959], ["C", 0.6669, 0.6701, 0.5948], ["C", 0.8354, 0.006, 0.5953], ["C", 0.6702, 0.1727, 0.5969], ["C", 0.8347, 0.5039, 0.5977], ["C", 0.9966, 0.8328, 0.5942], ["C", 0.9992, 0.3416, 0.5973], ["Si", 0.1669, 0.6667, 0.5533], ["Si", 0.3353, 0.0021, 0.5531], ["Si", 0.1665, 0.1667, 0.553], ["Si", 0.3325, 0.4998, 0.5531], ["Si", 0.5007, 0.8341, 0.5532], ["Si", 0.5, 0.3336, 0.5537], ["Si", 0.6669, 0.6673, 0.553], ["Si", 0.8337, 0.0014, 0.5532], ["Si", 0.6675, 0.1683, 0.5541], ["Si", 0.8339, 0.5007, 0.5544], ["Si", 0.9986, 0.8325, 0.5528], ["Si", 0.9993, 0.3351, 0.5543], ["C", 0.1667, 0.5, 0.5393], ["C", 0.3333, 0.8333, 0.5393], ["C", 0.1667, 1.0, 0.5393], ["C", 0.3333, 0.3333, 0.5393], ["C", 0.5, 0.6667, 0.5393], ["C", 0.5, 0.1667, 0.5393], ["C", 0.6667, 0.5, 0.5393], ["C", 0.8333, 0.8333, 0.5393], ["C", 0.6667, 1.0, 0.5393], ["C", 0.8333, 0.3333, 0.5393], ["C", 0.0, 0.6667, 0.5393], ["C", 0.0, 0.1667, 0.5393], ["Si", 0.1667, 0.5, 0.4972], ["Si", 0.3333, 0.8333, 0.4972], ["Si", 0.1667, 1.0, 0.4972], ["Si", 0.3333, 0.3333, 0.4972], ["Si", 0.5, 0.6667, 0.4972], ["Si", 0.5, 0.1667, 0.4972], ["Si", 0.6667, 0.5, 0.4972], ["Si", 0.8333, 0.8333, 0.4972], ["Si", 0.6667, 1.0, 0.4972], ["Si", 0.8333, 0.3333, 0.4972], ["Si", 0.0, 0.6667, 0.4972], ["Si", 0.0, 0.1667, 0.4972], ["C", 0.1667, 0.6667, 0.4832], ["C", 0.3333, 0.0, 0.4832], ["C", 0.1667, 0.1667, 0.4832], ["C", 0.3333, 0.5, 0.4832], ["C", 0.5, 0.8333, 0.4832], ["C", 0.5, 0.3333, 0.4832], ["C", 0.6667, 0.6667, 0.4832], ["C", 0.8333, 0.0, 0.4832], ["C", 0.6667, 0.1667, 0.4832], ["C", 0.8333, 0.5, 0.4832], ["C", 0.0, 0.8333, 0.4832], ["C", 0.0, 0.3333, 0.4832], ["Si", 0.1667, 0.6667, 0.4412], ["Si", 0.3333, 0.0, 0.4412], ["Si", 0.1667, 0.1667, 0.4412], ["Si", 0.3333, 0.5, 0.4412], ["Si", 0.5, 0.8333, 0.4412], ["Si", 0.5, 0.3333, 0.4412], ["Si", 0.6667, 0.6667, 0.4412], ["Si", 0.8333, 0.0, 0.4412], ["Si", 0.6667, 0.1667, 0.4412], ["Si", 0.8333, 0.5, 0.4412], ["Si", 0.0, 0.8333, 0.4412], ["Si", 0.0, 0.3333, 0.4412], ["C", 1.0, 0.5, 0.4274], ["C", 0.1667, 0.8333, 0.4274], ["C", 0.0, 0.0, 0.4274], ["C", 0.1667, 0.3333, 0.4274], ["C", 0.3333, 0.6667, 0.4274], ["C", 0.3333, 0.1667, 0.4274], ["C", 0.5, 0.5, 0.4274], ["C", 0.6667, 0.8333, 0.4274], ["C", 0.5, 1.0, 0.4274], ["C", 0.6667, 0.3333, 0.4274], ["C", 0.8333, 0.6667, 0.4274], ["C", 0.8333, 0.1667, 0.4274], ["Si", 1.0, 0.5, 0.3853], ["Si", 0.1667, 0.8333, 0.3853], ["Si", 0.0, 0.0, 0.3853], ["Si", 0.1667, 0.3333, 0.3853], ["Si", 0.3333, 0.6667, 0.3853], ["Si", 0.3333, 0.1667, 0.3853], ["Si", 0.5, 0.5, 0.3853], ["Si", 0.6667, 0.8333, 0.3853], ["Si", 0.5, 1.0, 0.3853], ["Si", 0.6667, 0.3333, 0.3853], ["Si", 0.8333, 0.6667, 0.3853], ["Si", 0.8333, 0.1667, 0.3853], ["C", 0.1667, 0.6667, 0.3713], ["C", 0.3333, 0.0, 0.3713], ["C", 0.1667, 0.1667, 0.3713], ["C", 0.3333, 0.5, 0.3713], ["C", 0.5, 0.8333, 0.3713], ["C", 0.5, 0.3333, 0.3713], ["C", 0.6667, 0.6667, 0.3713], ["C", 0.8333, 0.0, 0.3713], ["C", 0.6667, 0.1667, 0.3713], ["C", 0.8333, 0.5, 0.3713], ["C", 0.0, 0.8333, 0.3713], ["C", 0.0, 0.3333, 0.3713], ["H", 0.1667, 0.6667, 0.3475], ["H", 0.3333, 0.0, 0.3475], ["H", 0.1667, 0.1667, 0.3475], ["H", 0.3333, 0.5, 0.3475], ["H", 0.5, 0.8333, 0.3475], ["H", 0.5, 0.3333, 0.3475], ["H", 0.6667, 0.6667, 0.3475], ["H", 0.8333, 0.0, 0.3475], ["H", 0.6667, 0.1667, 0.3475], ["H", 0.8333, 0.5, 0.3475], ["H", 0.0, 0.8333, 0.3475], ["H", 0.0, 0.3333, 0.3475], ["Si", 0.9909, 0.4933, 0.002], ["Si", 0.1693, 0.8313, 0.9981], ["Si", 0.0101, 0.01, 0.9991], ["Si", 0.1757, 0.3369, 0.9995], ["Si", 0.3285, 0.6621, 0.0007], ["Si", 0.3379, 0.1707, 0.0007], ["Si", 0.506, 0.5116, 0.0006], ["Si", 0.6678, 0.8419, 0.0001], ["Si", 0.5008, 0.0025, 0.9996], ["Si", 0.6639, 0.3343, 0.9997], ["Si", 0.8322, 0.6745, 0.0004], ["Si", 0.8333, 0.168, 0.9982], ["C", 0.1627, 0.6648, 0.0139], ["C", 0.3334, 0.9996, 0.0131], ["C", 0.1721, 0.1715, 0.0147], ["C", 0.336, 0.5022, 0.0151], ["C", 0.4972, 0.8342, 0.0133], ["C", 0.502, 0.3393, 0.0138], ["C", 0.669, 0.6752, 0.0152], ["C", 0.8381, 0.005, 0.0128], ["C", 0.6679, 0.1686, 0.0143], ["C", 0.8289, 0.5024, 0.014], ["C", 0.0057, 0.838, 0.0129], ["C", 0.0022, 0.3312, 0.0132], ["Si", 0.166, 0.6668, 0.056], ["Si", 0.3329, 0.9993, 0.0556], ["Si", 0.1675, 0.1676, 0.0561], ["Si", 0.3337, 0.5001, 0.0564], ["Si", 0.4996, 0.8335, 0.0557], ["Si", 0.5005, 0.3345, 0.0559], ["Si", 0.6669, 0.6683, 0.0564], ["Si", 0.8344, 0.0012, 0.0554], ["Si", 0.6671, 0.1669, 0.0558], ["Si", 0.8319, 0.5002, 0.056], ["Si", 0.0016, 0.8343, 0.0554], ["Si", 0.0002, 0.3321, 0.0556], ["C", 0.1667, 0.5, 0.0698], ["C", 0.3333, 0.8333, 0.0698], ["C", 0.1667, 1.0, 0.0698], ["C", 0.3333, 0.3333, 0.0698], ["C", 0.5, 0.6667, 0.0698], ["C", 0.5, 0.1667, 0.0698], ["C", 0.6667, 0.5, 0.0698], ["C", 0.8333, 0.8333, 0.0698], ["C", 0.6667, 1.0, 0.0698], ["C", 0.8333, 0.3333, 0.0698], ["C", 0.0, 0.6667, 0.0698], ["C", 0.0, 0.1667, 0.0698], ["Si", 0.1667, 0.5, 0.1119], ["Si", 0.3333, 0.8333, 0.1119], ["Si", 0.1667, 1.0, 0.1119], ["Si", 0.3333, 0.3333, 0.1119], ["Si", 0.5, 0.6667, 0.1119], ["Si", 0.5, 0.1667, 0.1119], ["Si", 0.6667, 0.5, 0.1119], ["Si", 0.8333, 0.8333, 0.1119], ["Si", 0.6667, 1.0, 0.1119], ["Si", 0.8333, 0.3333, 0.1119], ["Si", 0.0, 0.6667, 0.1119], ["Si", 0.0, 0.1667, 0.1119], ["C", 0.1667, 0.6667, 0.126], ["C", 0.3333, 0.0, 0.126], ["C", 0.1667, 0.1667, 0.126], ["C", 0.3333, 0.5, 0.126], ["C", 0.5, 0.8333, 0.126], ["C", 0.5, 0.3333, 0.126], ["C", 0.6667, 0.6667, 0.126], ["C", 0.8333, 0.0, 0.126], ["C", 0.6667, 0.1667, 0.126], ["C", 0.8333, 0.5, 0.126], ["C", 0.0, 0.8333, 0.126], ["C", 0.0, 0.3333, 0.126], ["Si", 0.1667, 0.6667, 0.1679], ["Si", 0.3333, 0.0, 0.1679], ["Si", 0.1667, 0.1667, 0.1679], ["Si", 0.3333, 0.5, 0.1679], ["Si", 0.5, 0.8333, 0.1679], ["Si", 0.5, 0.3333, 0.1679], ["Si", 0.6667, 0.6667, 0.1679], ["Si", 0.8333, 0.0, 0.1679], ["Si", 0.6667, 0.1667, 0.1679], ["Si", 0.8333, 0.5, 0.1679], ["Si", 0.0, 0.8333, 0.1679], ["Si", 0.0, 0.3333, 0.1679], ["C", 1.0, 0.5, 0.1818], ["C", 0.1667, 0.8333, 0.1818], ["C", 0.0, 0.0, 0.1818], ["C", 0.1667, 0.3333, 0.1818], ["C", 0.3333, 0.6667, 0.1818], ["C", 0.3333, 0.1667, 0.1818], ["C", 0.5, 0.5, 0.1818], ["C", 0.6667, 0.8333, 0.1818], ["C", 0.5, 1.0, 0.1818], ["C", 0.6667, 0.3333, 0.1818], ["C", 0.8333, 0.6667, 0.1818], ["C", 0.8333, 0.1667, 0.1818], ["Si", 1.0, 0.5, 0.2239], ["Si", 0.1667, 0.8333, 0.2239], ["Si", 0.0, 0.0, 0.2239], ["Si", 0.1667, 0.3333, 0.2239], ["Si", 0.3333, 0.6667, 0.2239], ["Si", 0.3333, 0.1667, 0.2239], ["Si", 0.5, 0.5, 0.2239], ["Si", 0.6667, 0.8333, 0.2239], ["Si", 0.5, 1.0, 0.2239], ["Si", 0.6667, 0.3333, 0.2239], ["Si", 0.8333, 0.6667, 0.2239], ["Si", 0.8333, 0.1667, 0.2239], ["C", 0.1667, 0.6667, 0.2379], ["C", 0.3333, 0.0, 0.2379], ["C", 0.1667, 0.1667, 0.2379], ["C", 0.3333, 0.5, 0.2379], ["C", 0.5, 0.8333, 0.2379], ["C", 0.5, 0.3333, 0.2379], ["C", 0.6667, 0.6667, 0.2379], ["C", 0.8333, 0.0, 0.2379], ["C", 0.6667, 0.1667, 0.2379], ["C", 0.8333, 0.5, 0.2379], ["C", 0.0, 0.8333, 0.2379], ["C", 0.0, 0.3333, 0.2379], ["H", 0.1667, 0.6667, 0.2617], ["H", 0.3333, 0.0, 0.2617], ["H", 0.1667, 0.1667, 0.2617], ["H", 0.3333, 0.5, 0.2617], ["H", 0.5, 0.8333, 0.2617], ["H", 0.5, 0.3333, 0.2617], ["H", 0.6667, 0.6667, 0.2617], ["H", 0.8333, 0.0, 0.2617], ["H", 0.6667, 0.1667, 0.2617], ["H", 0.8333, 0.5, 0.2617], ["H", 0.0, 0.8333, 0.2617], ["H", 0.0, 0.3333, 0.2617], ["Si", 0.6353, 0.3136, 0.6878], ["N", 0.1495, 0.3981, 0.7509], ["Si", 0.7297, 0.0021, 0.8776], ["N", 0.5683, 0.4259, 0.6954], ["N", 0.2222, 0.5814, 0.8573], ["Si", 0.8183, 0.331, 0.9478], ["N", 0.6483, 0.9718, 0.7994], ["N", 0.2885, 0.6218, 0.9633], ["Si", 0.5223, 0.5538, 0.7906], ["N", 0.6941, 0.245, 0.8043], ["Si", 0.6638, 0.204, 0.8411], ["Si", 0.2053, 0.8566, 0.8123], ["N", 0.2811, 0.9463, 0.7421], ["Si", 0.7129, 0.4198, 0.89], ["N", 0.0368, 0.6624, 0.7127], ["Si", 0.2013, 0.1772, 0.947], ["Si", 0.8962, 0.2892, 0.8868], ["N", 0.9056, 0.9768, 0.8053], ["N", 0.1942, 0.2356, 0.7937], ["N", 0.5568, 0.4273, 0.8054], ["N", 0.5067, 0.1419, 0.6994], ["N", 0.6594, 0.348, 0.8557], ["Si", 0.0011, 0.378, 0.7699], ["Si", 0.2441, 0.1656, 0.8256], ["N", 0.5717, 0.666, 0.705], ["Si", 0.4661, 0.9803, 0.6829], ["N", 0.7955, 0.1792, 0.8597], ["Si", 0.2182, 0.7285, 0.6576], ["N", 0.5475, 0.4034, 0.9037], ["N", 0.0233, 0.8332, 0.9093], ["Si", 0.9996, 0.5867, 0.7911], ["N", 0.0803, 0.4884, 0.8016], ["Si", 0.8424, 0.8384, 0.6629], ["N", 0.0412, 0.5711, 0.6511], ["N", 0.1388, 0.7513, 0.7807], ["Si", 0.1564, 0.7871, 0.9132], ["Si", 0.4938, 0.1631, 0.9473], ["N", 0.1834, 0.8587, 0.6434], ["N", 0.8501, 0.7893, 0.8529], ["N", 0.6592, 0.3597, 0.65], ["Si", 0.5826, 0.9108, 0.7361], ["N", 0.5976, 0.9421, 0.697], ["N", 0.694, 0.7035, 0.9106], ["N", 0.3525, 0.5244, 0.8037], ["N", 0.0592, 0.3125, 0.8932], ["N", 0.1253, 0.6122, 0.9133], ["N", 0.3094, 0.1639, 0.648], ["N", 0.8954, 0.0156, 0.8822], ["N", 0.4585, 0.1356, 0.9094], ["N", 0.0468, 0.3995, 0.693], ["Si", 0.0239, 0.0179, 0.7133], ["Si", 0.2853, 0.8024, 0.7575], ["Si", 0.5338, 0.5554, 0.8963], ["N", 0.299, 0.8301, 0.69], ["N", 0.8005, 0.6678, 0.6502], ["Si", 0.0765, 0.1605, 0.8851], ["N", 0.9007, 0.1951, 0.7742], ["N", 0.8983, 0.4691, 0.7622], ["Al", 0.0005, 0.8453, 0.9493], ["N", 0.1481, 0.7898, 0.9574], ["Si", 0.9142, 0.6647, 0.845], ["Si", 0.239, 0.7479, 0.8586], ["Si", 0.9811, 0.5102, 0.6869], ["N", 0.4908, 0.5124, 0.6468], ["N", 0.5083, 0.0144, 0.9608], ["Si", 0.4785, 0.4895, 0.718], ["Si", 0.6544, 0.0016, 0.9457], ["Si", 0.7298, 0.8798, 0.7881], ["N", 0.3124, 0.399, 0.7021], ["N", 0.5563, 0.5604, 0.8581], ["N", 0.9717, 0.4744, 0.9638], ["N", 0.5163, 0.5544, 0.9629], ["Si", 0.7111, 0.129, 0.7813], ["Si", 0.4775, 0.009, 0.8899], ["Si", 0.3491, 0.5094, 0.9482], ["Si", 0.0124, 0.1159, 0.7802], ["N", 0.6661, 0.8565, 0.9609], ["N", 0.2194, 0.1845, 0.9083], ["Al", 0.3221, 0.336, 0.6642], ["N", 0.2147, 0.3374, 0.9611], ["N", 0.8089, 0.4247, 0.7022], ["Si", 0.3908, 0.2383, 0.8925], ["Si", 0.1454, 0.35, 0.7144], ["N", 0.6242, 0.9972, 0.9075], ["Al", 0.524, 0.9058, 0.8295], ["N", 0.0735, 0.0471, 0.7513], ["N", 0.7148, 0.8714, 0.7501], ["N", 0.4478, 0.4883, 0.7562], ["N", 0.4145, 0.2109, 0.7555], ["N", 0.0478, 0.0281, 0.9613], ["Si", 0.1671, 1.0, 0.6586], ["Si", 0.131, 0.6128, 0.9505], ["Si", 0.1719, 0.8442, 0.7101], ["N", 0.8605, 0.8713, 0.7004], ["Si", 0.8649, 0.5571, 0.7305], ["N", 0.1538, 0.3169, 0.6465], ["Si", 0.2452, 0.5776, 0.8198], ["N", 0.0351, 0.1719, 0.7009], ["Si", 0.6758, 0.7053, 0.9489], ["N", 0.8239, 0.7046, 0.9633], ["N", 0.3047, 0.8597, 0.8894], ["N", 0.8402, 0.1577, 0.6513], ["N", 0.8088, 0.3475, 0.9093], ["N", 0.6071, 0.0817, 0.7494], ["N", 0.4195, 0.7795, 0.7509], ["Si", 0.2481, 0.0804, 0.7647], ["Al", 0.7172, 0.4208, 0.7929], ["Si", 0.2806, 0.4039, 0.774], ["N", 0.868, 0.5783, 0.8127], ["N", 0.3465, 0.6856, 0.6471], ["N", 0.1047, 0.1058, 0.8502], ["N", 0.998, 0.9749, 0.6463], ["N", 0.6576, 0.3171, 0.9608], ["N", 0.2428, 0.0266, 0.8039], ["Al", 0.5, 0.6823, 0.668], ["N", 0.376, 0.2571, 0.8532], ["Si", 0.6842, 0.0012, 0.6629], ["N", 0.1006, 0.7716, 0.8438], ["Si", 0.6608, 0.725, 0.8426], ["Si", 0.5389, 0.4015, 0.8421], ["Si", 0.9333, 0.9757, 0.8435], ["Si", 0.0075, 0.251, 0.6694], ["Si", 0.6417, 0.5097, 0.6614], ["N", 0.3745, 0.5333, 0.9106], ["N", 0.6503, 0.7155, 0.8048], ["N", 0.327, 0.7903, 0.823], ["Si", 0.8571, 0.7469, 0.8929], ["Si", 0.4731, 0.1169, 0.7373], ["N", 0.7746, 0.6357, 0.743], ["N", 0.5361, 0.0094, 0.6479], ["N", 0.144, 0.9758, 0.6962], ["N", 0.8454, 0.5894, 0.8797], ["Al", 0.2053, 0.5098, 0.8939], ["N", 0.6846, 0.8461, 0.6487], ["N", 0.8112, 0.167, 0.9586], ["N", 0.5169, 0.045, 0.8529], ["N", 0.3492, 0.1705, 0.9621], ["Si", 0.7323, 0.7513, 0.7253], ["N", 0.6292, 0.8549, 0.8556]]}, "structure_after_r2scan": {"lattice_angstrom": [[9.228, 5.328, 0.0], [-9.228, 5.328, 0.0], [0.0, 0.0, 44.986]], "sites_fractional": [["Si", 0.0061, 0.5121, 0.613], ["Si", 0.1681, 0.838, 0.6058], ["Si", 0.9993, 0.9973, 0.6079], ["Si", 0.161, 0.329, 0.6091], ["Si", 0.3376, 0.6669, 0.6087], ["Si", 0.3306, 0.1669, 0.6097], ["Si", 0.4948, 0.5008, 0.6078], ["Si", 0.6692, 0.8343, 0.6079], ["Si", 0.5032, 0.001, 0.6099], ["Si", 0.6645, 0.3335, 0.6119], ["Si", 0.8291, 0.6647, 0.6103], ["Si", 0.8358, 0.1687, 0.6108], ["C", 0.1698, 0.669, 0.5952], ["C", 0.3386, 0.0048, 0.5946], ["C", 0.1645, 0.1648, 0.5941], ["C", 0.329, 0.4975, 0.5946], ["C", 0.503, 0.8347, 0.5948], ["C", 0.4995, 0.3342, 0.5959], ["C", 0.6654, 0.6667, 0.5947], ["C", 0.8344, 0.0026, 0.5952], ["C", 0.669, 0.1694, 0.5968], ["C", 0.8336, 0.5003, 0.5976], ["C", 0.9957, 0.8295, 0.594], ["C", 0.998, 0.3383, 0.5972], ["Si", 0.1668, 0.6661, 0.5532], ["Si", 0.3353, 0.0017, 0.5531], ["Si", 0.1663, 0.1661, 0.553], ["Si", 0.3323, 0.4992, 0.553], ["Si", 0.5006, 0.8336, 0.5531], ["Si", 0.4996, 0.3329, 0.5537], ["Si", 0.6665, 0.6666, 0.553], ["Si", 0.8337, 0.0008, 0.5532], ["Si", 0.6674, 0.1677, 0.554], ["Si", 0.8338, 0.5, 0.5544], ["Si", 0.9984, 0.8318, 0.5527], ["Si", 0.9989, 0.3344, 0.5542], ["C", 0.1667, 0.5, 0.5393], ["C", 0.3333, 0.8333, 0.5393], ["C", 0.1667, 1.0, 0.5393], ["C", 0.3333, 0.3333, 0.5393], ["C", 0.5, 0.6667, 0.5393], ["C", 0.5, 0.1667, 0.5393], ["C", 0.6667, 0.5, 0.5393], ["C", 0.8333, 0.8333, 0.5393], ["C", 0.6667, 1.0, 0.5393], ["C", 0.8333, 0.3333, 0.5393], ["C", 0.0, 0.6667, 0.5393], ["C", 0.0, 0.1667, 0.5393], ["Si", 0.1667, 0.5, 0.4972], ["Si", 0.3333, 0.8333, 0.4972], ["Si", 0.1667, 1.0, 0.4972], ["Si", 0.3333, 0.3333, 0.4972], ["Si", 0.5, 0.6667, 0.4972], ["Si", 0.5, 0.1667, 0.4972], ["Si", 0.6667, 0.5, 0.4972], ["Si", 0.8333, 0.8333, 0.4972], ["Si", 0.6667, 1.0, 0.4972], ["Si", 0.8333, 0.3333, 0.4972], ["Si", 0.0, 0.6667, 0.4972], ["Si", 0.0, 0.1667, 0.4972], ["C", 0.1667, 0.6667, 0.4832], ["C", 0.3333, 0.0, 0.4832], ["C", 0.1667, 0.1667, 0.4832], ["C", 0.3333, 0.5, 0.4832], ["C", 0.5, 0.8333, 0.4832], ["C", 0.5, 0.3333, 0.4832], ["C", 0.6667, 0.6667, 0.4832], ["C", 0.8333, 0.0, 0.4832], ["C", 0.6667, 0.1667, 0.4832], ["C", 0.8333, 0.5, 0.4832], ["C", 0.0, 0.8333, 0.4832], ["C", 0.0, 0.3333, 0.4832], ["Si", 0.1667, 0.6667, 0.4412], ["Si", 0.3333, 0.0, 0.4412], ["Si", 0.1667, 0.1667, 0.4412], ["Si", 0.3333, 0.5, 0.4412], ["Si", 0.5, 0.8333, 0.4412], ["Si", 0.5, 0.3333, 0.4412], ["Si", 0.6667, 0.6667, 0.4412], ["Si", 0.8333, 0.0, 0.4412], ["Si", 0.6667, 0.1667, 0.4412], ["Si", 0.8333, 0.5, 0.4412], ["Si", 0.0, 0.8333, 0.4412], ["Si", 0.0, 0.3333, 0.4412], ["C", 1.0, 0.5, 0.4274], ["C", 0.1667, 0.8333, 0.4274], ["C", 0.0, 0.0, 0.4274], ["C", 0.1667, 0.3333, 0.4274], ["C", 0.3333, 0.6667, 0.4274], ["C", 0.3333, 0.1667, 0.4274], ["C", 0.5, 0.5, 0.4274], ["C", 0.6667, 0.8333, 0.4274], ["C", 0.5, 1.0, 0.4274], ["C", 0.6667, 0.3333, 0.4274], ["C", 0.8333, 0.6667, 0.4274], ["C", 0.8333, 0.1667, 0.4274], ["Si", 1.0, 0.5, 0.3853], ["Si", 0.1667, 0.8333, 0.3853], ["Si", 0.0, 0.0, 0.3853], ["Si", 0.1667, 0.3333, 0.3853], ["Si", 0.3333, 0.6667, 0.3853], ["Si", 0.3333, 0.1667, 0.3853], ["Si", 0.5, 0.5, 0.3853], ["Si", 0.6667, 0.8333, 0.3853], ["Si", 0.5, 1.0, 0.3853], ["Si", 0.6667, 0.3333, 0.3853], ["Si", 0.8333, 0.6667, 0.3853], ["Si", 0.8333, 0.1667, 0.3853], ["C", 0.1667, 0.6667, 0.3713], ["C", 0.3333, 0.0, 0.3713], ["C", 0.1667, 0.1667, 0.3713], ["C", 0.3333, 0.5, 0.3713], ["C", 0.5, 0.8333, 0.3713], ["C", 0.5, 0.3333, 0.3713], ["C", 0.6667, 0.6667, 0.3713], ["C", 0.8333, 0.0, 0.3713], ["C", 0.6667, 0.1667, 0.3713], ["C", 0.8333, 0.5, 0.3713], ["C", 0.0, 0.8333, 0.3713], ["C", 0.0, 0.3333, 0.3713], ["H", 0.1667, 0.6667, 0.3475], ["H", 0.3333, 0.0, 0.3475], ["H", 0.1667, 0.1667, 0.3475], ["H", 0.3333, 0.5, 0.3475], ["H", 0.5, 0.8333, 0.3475], ["H", 0.5, 0.3333, 0.3475], ["H", 0.6667, 0.6667, 0.3475], ["H", 0.8333, 0.0, 0.3475], ["H", 0.6667, 0.1667, 0.3475], ["H", 0.8333, 0.5, 0.3475], ["H", 0.0, 0.8333, 0.3475], ["H", 0.0, 0.3333, 0.3475], ["Si", 0.9883, 0.4884, 0.0019], ["Si", 0.1674, 0.8263, 0.9981], ["Si", 0.0077, 0.0049, 0.9989], ["Si", 0.1735, 0.332, 0.9994], ["Si", 0.3266, 0.6573, 0.0005], ["Si", 0.336, 0.166, 0.0006], ["Si", 0.504, 0.5067, 0.0006], ["Si", 0.666, 0.8371, 0.0], ["Si", 0.4991, 0.9981, 0.9997], ["Si", 0.6618, 0.3294, 0.9996], ["Si", 0.83, 0.6699, 0.0003], ["Si", 0.8307, 0.163, 0.9982], ["C", 0.161, 0.6606, 0.0137], ["C", 0.3317, 0.9956, 0.0131], ["C", 0.17, 0.1669, 0.0146], ["C", 0.3343, 0.498, 0.0151], ["C", 0.4956, 0.8299, 0.0133], ["C", 0.5002, 0.3351, 0.0136], ["C", 0.6671, 0.6709, 0.0152], ["C", 0.8362, 0.0008, 0.0128], ["C", 0.6663, 0.1649, 0.0144], ["C", 0.8272, 0.4986, 0.0139], ["C", 0.0038, 0.8336, 0.0129], ["C", 0.0005, 0.3273, 0.0132], ["Si", 0.1655, 0.6659, 0.056], ["Si", 0.3324, 0.9985, 0.0556], ["Si", 0.1672, 0.1669, 0.0561], ["Si", 0.3334, 0.4993, 0.0564], ["Si", 0.4991, 0.8325, 0.0557], ["Si", 0.5002, 0.3339, 0.0558], ["Si", 0.6666, 0.6676, 0.0564], ["Si", 0.8341, 0.0005, 0.0554], ["Si", 0.6668, 0.1663, 0.0558], ["Si", 0.8314, 0.4995, 0.0559], ["Si", 0.0013, 0.8336, 0.0554], ["Si", 1.0, 0.3312, 0.0556], ["C", 0.1667, 0.5, 0.0698], ["C", 0.3333, 0.8333, 0.0698], ["C", 0.1667, 1.0, 0.0698], ["C", 0.3333, 0.3333, 0.0698], ["C", 0.5, 0.6667, 0.0698], ["C", 0.5, 0.1667, 0.0698], ["C", 0.6667, 0.5, 0.0698], ["C", 0.8333, 0.8333, 0.0698], ["C", 0.6667, 1.0, 0.0698], ["C", 0.8333, 0.3333, 0.0698], ["C", 0.0, 0.6667, 0.0698], ["C", 0.0, 0.1667, 0.0698], ["Si", 0.1667, 0.5, 0.1119], ["Si", 0.3333, 0.8333, 0.1119], ["Si", 0.1667, 1.0, 0.1119], ["Si", 0.3333, 0.3333, 0.1119], ["Si", 0.5, 0.6667, 0.1119], ["Si", 0.5, 0.1667, 0.1119], ["Si", 0.6667, 0.5, 0.1119], ["Si", 0.8333, 0.8333, 0.1119], ["Si", 0.6667, 1.0, 0.1119], ["Si", 0.8333, 0.3333, 0.1119], ["Si", 0.0, 0.6667, 0.1119], ["Si", 0.0, 0.1667, 0.1119], ["C", 0.1667, 0.6667, 0.126], ["C", 0.3333, 0.0, 0.126], ["C", 0.1667, 0.1667, 0.126], ["C", 0.3333, 0.5, 0.126], ["C", 0.5, 0.8333, 0.126], ["C", 0.5, 0.3333, 0.126], ["C", 0.6667, 0.6667, 0.126], ["C", 0.8333, 0.0, 0.126], ["C", 0.6667, 0.1667, 0.126], ["C", 0.8333, 0.5, 0.126], ["C", 0.0, 0.8333, 0.126], ["C", 0.0, 0.3333, 0.126], ["Si", 0.1667, 0.6667, 0.1679], ["Si", 0.3333, 0.0, 0.1679], ["Si", 0.1667, 0.1667, 0.1679], ["Si", 0.3333, 0.5, 0.1679], ["Si", 0.5, 0.8333, 0.1679], ["Si", 0.5, 0.3333, 0.1679], ["Si", 0.6667, 0.6667, 0.1679], ["Si", 0.8333, 0.0, 0.1679], ["Si", 0.6667, 0.1667, 0.1679], ["Si", 0.8333, 0.5, 0.1679], ["Si", 0.0, 0.8333, 0.1679], ["Si", 0.0, 0.3333, 0.1679], ["C", 1.0, 0.5, 0.1818], ["C", 0.1667, 0.8333, 0.1818], ["C", 0.0, 0.0, 0.1818], ["C", 0.1667, 0.3333, 0.1818], ["C", 0.3333, 0.6667, 0.1818], ["C", 0.3333, 0.1667, 0.1818], ["C", 0.5, 0.5, 0.1818], ["C", 0.6667, 0.8333, 0.1818], ["C", 0.5, 1.0, 0.1818], ["C", 0.6667, 0.3333, 0.1818], ["C", 0.8333, 0.6667, 0.1818], ["C", 0.8333, 0.1667, 0.1818], ["Si", 1.0, 0.5, 0.2239], ["Si", 0.1667, 0.8333, 0.2239], ["Si", 0.0, 0.0, 0.2239], ["Si", 0.1667, 0.3333, 0.2239], ["Si", 0.3333, 0.6667, 0.2239], ["Si", 0.3333, 0.1667, 0.2239], ["Si", 0.5, 0.5, 0.2239], ["Si", 0.6667, 0.8333, 0.2239], ["Si", 0.5, 1.0, 0.2239], ["Si", 0.6667, 0.3333, 0.2239], ["Si", 0.8333, 0.6667, 0.2239], ["Si", 0.8333, 0.1667, 0.2239], ["C", 0.1667, 0.6667, 0.2379], ["C", 0.3333, 0.0, 0.2379], ["C", 0.1667, 0.1667, 0.2379], ["C", 0.3333, 0.5, 0.2379], ["C", 0.5, 0.8333, 0.2379], ["C", 0.5, 0.3333, 0.2379], ["C", 0.6667, 0.6667, 0.2379], ["C", 0.8333, 0.0, 0.2379], ["C", 0.6667, 0.1667, 0.2379], ["C", 0.8333, 0.5, 0.2379], ["C", 0.0, 0.8333, 0.2379], ["C", 0.0, 0.3333, 0.2379], ["H", 0.1667, 0.6667, 0.2617], ["H", 0.3333, 0.0, 0.2617], ["H", 0.1667, 0.1667, 0.2617], ["H", 0.3333, 0.5, 0.2617], ["H", 0.5, 0.8333, 0.2617], ["H", 0.5, 0.3333, 0.2617], ["H", 0.6667, 0.6667, 0.2617], ["H", 0.8333, 0.0, 0.2617], ["H", 0.6667, 0.1667, 0.2617], ["H", 0.8333, 0.5, 0.2617], ["H", 0.0, 0.8333, 0.2617], ["H", 0.0, 0.3333, 0.2617], ["Si", 0.6343, 0.3065, 0.6878], ["N", 0.1448, 0.3849, 0.7511], ["Si", 0.725, 0.9881, 0.8779], ["N", 0.5689, 0.4194, 0.6956], ["N", 0.216, 0.567, 0.8573], ["Si", 0.815, 0.3228, 0.9477], ["N", 0.6418, 0.9558, 0.7992], ["N", 0.2849, 0.6136, 0.9632], ["Si", 0.5179, 0.5394, 0.7907], ["N", 0.6881, 0.2289, 0.8045], ["Si", 0.6597, 0.1898, 0.8414], ["Si", 0.2008, 0.8425, 0.8122], ["N", 0.2779, 0.9338, 0.742], ["Si", 0.7081, 0.4077, 0.8899], ["N", 0.037, 0.6529, 0.7134], ["Si", 0.199, 0.1695, 0.9471], ["Si", 0.8919, 0.2775, 0.8867], ["N", 0.9006, 0.9636, 0.8053], ["N", 0.1873, 0.2233, 0.7943], ["N", 0.5527, 0.413, 0.8055], ["N", 0.5052, 0.1339, 0.6995], ["N", 0.6556, 0.3349, 0.8556], ["Si", 0.9962, 0.3636, 0.7703], ["Si", 0.2384, 0.1521, 0.8256], ["N", 0.5675, 0.6559, 0.7048], ["Si", 0.4643, 0.9731, 0.6826], ["N", 0.7912, 0.165, 0.8599], ["Si", 0.2175, 0.7228, 0.6575], ["N", 0.5422, 0.3909, 0.9033], ["N", 0.0185, 0.8218, 0.9091], ["Si", 0.995, 0.5734, 0.7915], ["N", 0.0754, 0.4748, 0.8018], ["Si", 0.8405, 0.8314, 0.6627], ["N", 0.0404, 0.5649, 0.6513], ["N", 0.1342, 0.7371, 0.7806], ["Si", 0.1515, 0.7761, 0.9133], ["Si", 0.4912, 0.1552, 0.9471], ["N", 0.1821, 0.8531, 0.6433], ["N", 0.8449, 0.7765, 0.8526], ["N", 0.656, 0.3532, 0.6499], ["Si", 0.5773, 0.8971, 0.7359], ["N", 0.5946, 0.9325, 0.6967], ["N", 0.6885, 0.6918, 0.9105], ["N", 0.3482, 0.5123, 0.8034], ["N", 0.0544, 0.2993, 0.8929], ["N", 0.121, 0.6014, 0.9133], ["N", 0.3062, 0.1579, 0.648], ["N", 0.8908, 0.0004, 0.8826], ["N", 0.4545, 0.1237, 0.9093], ["N", 0.0462, 0.3907, 0.6932], ["Si", 0.02, 0.0076, 0.7133], ["Si", 0.2771, 0.7845, 0.7567], ["Si", 0.5288, 0.5432, 0.8962], ["N", 0.2969, 0.8237, 0.6896], ["N", 0.7969, 0.661, 0.6498], ["Si", 0.0712, 0.1466, 0.8851], ["N", 0.8953, 0.1809, 0.7741], ["N", 0.893, 0.4554, 0.7626], ["Al", 0.9977, 0.8377, 0.949], ["N", 0.1443, 0.7813, 0.957], ["Si", 0.9096, 0.6524, 0.8451], ["Si", 0.2337, 0.7341, 0.8585], ["Si", 0.9814, 0.5019, 0.6871], ["N", 0.488, 0.5056, 0.6468], ["N", 0.5061, 0.0077, 0.9608], ["Si", 0.4747, 0.4787, 0.718], ["Si", 0.6511, 0.9937, 0.9457], ["Si", 0.725, 0.8654, 0.7879], ["N", 0.3086, 0.3838, 0.7025], ["N", 0.5509, 0.5469, 0.858], ["N", 0.9673, 0.467, 0.9636], ["N", 0.5137, 0.5484, 0.9628], ["Si", 0.7056, 0.1135, 0.7813], ["Si", 0.4718, 0.9955, 0.89], ["Si", 0.3464, 0.5016, 0.9482], ["Si", 0.0077, 0.1027, 0.7803], ["N", 0.6638, 0.8497, 0.9607], ["N", 0.2149, 0.1725, 0.9082], ["Al", 0.3182, 0.3289, 0.664], ["N", 0.2133, 0.3302, 0.961], ["N", 0.8089, 0.4162, 0.7023], ["Si", 0.3859, 0.2258, 0.8925], ["Si", 0.1421, 0.3383, 0.7146], ["N", 0.6185, 0.9841, 0.9075], ["Al", 0.5199, 0.8927, 0.8296], ["N", 0.07, 0.0351, 0.7513], ["N", 0.7104, 0.8591, 0.7499], ["N", 0.4443, 0.4762, 0.7562], ["N", 0.4095, 0.1983, 0.7555], ["N", 0.0459, 0.0202, 0.961], ["Si", 0.1647, 0.9931, 0.6587], ["Si", 0.1275, 0.6039, 0.9505], ["Si", 0.1701, 0.8357, 0.71], ["N", 0.8566, 0.8622, 0.7002], ["Si", 0.8631, 0.5462, 0.7308], ["N", 0.1512, 0.3113, 0.6463], ["Si", 0.2405, 0.563, 0.82], ["N", 0.0313, 0.1614, 0.7006], ["Si", 0.6726, 0.6981, 0.9488], ["N", 0.8214, 0.6991, 0.9631], ["N", 0.2989, 0.8473, 0.8891], ["N", 0.8388, 0.1522, 0.6511], ["N", 0.8043, 0.3357, 0.9092], ["N", 0.6016, 0.0672, 0.7494], ["N", 0.4126, 0.7649, 0.7494], ["Si", 0.2438, 0.0649, 0.7646], ["Al", 0.7133, 0.4053, 0.7937], ["Si", 0.2758, 0.3902, 0.774], ["N", 0.8628, 0.5653, 0.8129], ["N", 0.346, 0.6803, 0.647], ["N", 0.0988, 0.0919, 0.8502], ["N", 0.996, 0.9677, 0.6461], ["N", 0.6545, 0.3095, 0.9605], ["N", 0.2378, 0.0129, 0.8038], ["Al", 0.5005, 0.6791, 0.6679], ["N", 0.3707, 0.2432, 0.8533], ["Si", 0.6832, 0.9952, 0.663], ["N", 0.0957, 0.7582, 0.8435], ["Si", 0.6563, 0.7112, 0.8425], ["Si", 0.5338, 0.3874, 0.8422], ["Si", 0.9274, 0.9625, 0.8433], ["Si", 0.0059, 0.2432, 0.6693], ["Si", 0.6385, 0.5027, 0.6616], ["N", 0.3699, 0.5222, 0.9105], ["N", 0.647, 0.7013, 0.8047], ["N", 0.3221, 0.7761, 0.8231], ["Si", 0.8517, 0.7362, 0.8927], ["Si", 0.4695, 0.105, 0.7373], ["N", 0.7726, 0.6261, 0.7423], ["N", 0.5354, 0.0029, 0.6477], ["N", 0.14, 0.9657, 0.6962], ["N", 0.8401, 0.5779, 0.8797], ["Al", 0.1991, 0.4966, 0.8941], ["N", 0.6838, 0.8407, 0.6484], ["N", 0.8073, 0.1594, 0.9585], ["N", 0.5125, 0.0312, 0.853], ["N", 0.3471, 0.1636, 0.9619], ["Si", 0.7289, 0.7412, 0.725], ["N", 0.6263, 0.8423, 0.8553]]}, "definitions": "The barrier for holes is the channel's valence edge less the insulator's, and that for electrons is the insulator's conduction edge less the channel's. By our own rule, the glass's valence edge passes over one filled level for every 20 anions, which in oxides usually puts it 0.2 to 0.7 eV under the highest, and with nitrogen can put it further. Its conduction edge passes over up to as many empty levels that are spread over fewer than ten atoms.", "run_times": ["r²SCAN and HSE06 on the channel's crystal (8 atoms): 8 s on 16 vCPUs (Intel Xeon).", "melt, quench and vibrations of the glass with PET-MAD, 6 runs (131 atoms): 1,105 to 1,220 s each on 4 vCPUs (Intel Xeon).", "r²SCAN relaxation of the glass in the DFT code, 6 runs (131 atoms): 86 to 969 s each on 16 vCPUs (AMD EPYC, Intel Xeon).", "levels of the glass in the DFT code, once with HSE06 and twice with dielectric-dependent PBE0, 6 runs (131 atoms): 149 to 343 s each on 16 vCPUs (AMD EPYC, Intel Xeon).", "melt and quench of the insulator on the channel with PET-MAD, 10 runs (307 atoms): 644 to 2,231 s each on 16 vCPUs (AMD EPYC, Intel Xeon).", "r²SCAN relaxation of the stack in the DFT code, 10 runs (403 atoms): 124 to 511 s each on 16 vCPUs (AMD EPYC, Intel Xeon)."]}